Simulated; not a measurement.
{"formula": "BaRhZn", "space_group": "P4/nmm", "property": "electric field gradients and quadrupole couplings", "method": {"name": "r²SCAN", "program": "dft", "known_error": "In our tests on 74 crystals, none a known magnet or with a U, 83 quadrupole couplings lay typically 10% from the measured ones, but small ones can be far off, and in four salts with nearly degenerate d orbitals Fe's Mössbauer splittings were mostly 1.6 to 3 times too large."}, "notes": ["The gradients are for atoms at rest. Vzz is the tensor's principal value of largest size. A coupling is the size of eQVzz/h, for the isotope's tabulated quadrupole moment Q (Stone, IAEA, INDC(NDS)-0833, 2021).", "The gradients are those of the magnetic state, whose order, uneven filling of the orbitals or slight distortion can give a site a gradient or an asymmetry that the structure's symmetry forbids. Where it makes a site's atoms differ, the largest is given. An NQR line leaves out the hyperfine field of that order, which would split it."], "caution": "Some of these results are doubtful; see the notes after them.", "structure": {"origin_choice": 2, "cell": {"a": 4.577, "c": 8.394}, "sites": [["Ba", "2c", 0.25, 0.25, 0.2748], ["Rh", "2a", 0.75, 0.25, 0], ["Zn", "2c", 0.25, 0.25, 0.8774]], "relaxed_in": "r²SCAN", "starting_structure": "a calculated one from the Alexandria database"}, "values": {"sites": {"Ba": {"Vzz_1e21_V_per_m2": -1.24, "asymmetry": 0.0, "isotope": "137Ba", "quadrupole_coupling_size_MHz": 7.07, "highest_NQR_line_MHz": 3.53}, "Rh": {"Vzz_1e21_V_per_m2": 7.5, "asymmetry": 0.0}, "Zn": {"Vzz_1e21_V_per_m2": 5.48, "asymmetry": 0.0, "Vzz_axis": "along c", "isotope": "67Zn", "quadrupole_coupling_size_MHz": 16.2, "highest_NQR_line_MHz": 4.85}}}, "ground_state": {"method": "r²SCAN", "program": "dft", "energy_above_hull_meV_per_atom": 33, "magnetic_order": "antiferromagnetic"}, "notes_on_the_results": {"notes": ["At Ba and Rh, a coarser mesh of k-points may change the gradient by up to a quarter, or by 0.04 × 10²¹ V/m² where it is small.", "The remaining notes are on the crystal's structure and ground state.", "Each spin is spread over several atoms or lies between them. The spin density's absolute value adds up to 0.42 μB per formula unit, and the moments within atomic spheres, without their signs, to 0.11. The state that counts as parallel spins has a net moment of 0.40 μB per formula unit. DFT often gives a metal weak moments that the real one lacks, so this one's may not be real."]}, "run_times": {"this_property": ["r²SCAN single point with electric field gradients, 2 runs (12 atoms, spin-polarised): 4.2 min (256 k-points) and 5.6 min (588 k-points) on 4 vCPUs (Intel Xeon)."]}}